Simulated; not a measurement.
{"formula": "Ac2HgPuO8", "space_group": "P2/m", "property": "electric field gradients and quadrupole couplings", "method": {"name": "r²SCAN", "program": "dft", "known_error": "These runs use the DFT code's usual PAW data, as the ground state did."}, "notes": ["The gradients are for atoms at rest. Vzz is the tensor's principal value of largest size. A coupling is the size of eQVzz/h, for the isotope's tabulated quadrupole moment Q (Stone, IAEA, INDC(NDS)-0833, 2021). A site's number counts its element's sites in the structure's order.", "Spin–orbit coupling is left out, which can move the gradients at and beside Hg and Pu. In our tests it moved some heavy elements' by next to nothing, and Bi's in Bi₂Se₃ by over half.", "We haven't compared a gradient at Hg and Ac with measurement, so the known error doesn't cover it.", "The gradients are those of the magnetic state, whose order, uneven filling of the orbitals or slight distortion can give a site a gradient or an asymmetry that the structure's symmetry forbids. Where it makes a site's atoms differ, the largest is given. An NQR line leaves out the hyperfine field of that order, which would split it.", "The remaining notes are on the crystal's structure and ground state.", "A partly filled 5f shell has several states in r²SCAN, and a calculation can end in one that is up to 0.1 eV per atom above the lowest, with another gap and another ranking of the magnetic orders.", "r²SCAN puts the filled 5f levels of plutonium too high and the empty ones too low, so the real gap may be much wider than r²SCAN's, as it was by 1.5 to 2 eV in our tests of three dioxides.", "r²SCAN can choose the wrong magnetic order, or give one to a crystal that really has none."], "caution": "The crystal's structure or ground state is in some doubt; see the notes after the results.", "values": {"sites": {"Hg": {"Vzz_1e21_V_per_m2": -72.1, "asymmetry": 0.13, "Vzz_axis": "towards a neighbouring O", "isotope": "201Hg", "quadrupole_coupling_size_MHz": 674, "highest_NQR_line_MHz": 338}, "Ac": {"Vzz_1e21_V_per_m2": -34.1, "asymmetry": 0.4}, "Pu": {"Vzz_1e21_V_per_m2": null}, "O1": {"Vzz_1e21_V_per_m2": 10.8, "asymmetry": 0.21, "isotope": "17O", "quadrupole_coupling_size_MHz": 6.67, "highest_NQR_line_MHz": 1.98}, "O2": {"Vzz_1e21_V_per_m2": 5.61, "asymmetry": 0.63, "isotope": "17O", "quadrupole_coupling_size_MHz": 3.48, "highest_NQR_line_MHz": 0.977}, "O3": {"Vzz_1e21_V_per_m2": 5.72, "asymmetry": 0.43, "isotope": "17O", "quadrupole_coupling_size_MHz": 3.54, "highest_NQR_line_MHz": 1.03}}}, "structure": {"cell": {"a": 4.436, "b": 8.219, "c": 5.46, "beta": 97.47}, "sites": [["Hg", "1a", 0, 0, 0], ["Ac", "2l", 0.5, 0.2496, 0.5], ["Pu", "1b", 0, 0.5, 0], ["O", "2m", 0.3286, 0, 0.2805], ["O", "2n", 0.397, 0.5, 0.2131], ["O", "4o", 0.0745, 0.3221, 0.773]], "relaxed_in": "r²SCAN", "starting_structure": "a calculated one from the Alexandria database"}, "ground_state": {"method": "r²SCAN", "program": "dft", "energy_above_hull_meV_per_atom": 92, "magnetic_order": "antiferromagnetic"}, "notes_on_the_results": {"notes": ["In 10²¹ V/m², Vzz comes out as +52.4 (asymmetry 0.36) at Pu. That isn't given as a value, since the f shell may be partly filled, and this calculation can't be relied on for which of its orbitals are filled.", "The remaining notes are on the crystal's structure and ground state.", "The ground state's moments on plutonium are the spins alone, without the orbital moments that spin–orbit coupling brings. The real moments on plutonium, and their order, may be quite different, or they may vanish."]}, "run_times": {"this_property": ["r²SCAN single point with electric field gradients (24 atoms, 90 k-points, spin-polarised): 1.8 min on 16 vCPUs (Intel Xeon)."]}}